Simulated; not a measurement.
{"subject": "Diffusion of Pt in place of Ni, with one Ni vacancy, along the coincidence interface of NiAl(110) with O-terminated α-quartz SiO2(0001)", "series": ["Vacancies, alone or with a guest, diffusing along the coincidence interface of NiAl(110) with O-terminated α-quartz SiO2(0001), in which the moving element changes", "Diffusion of Pt in place of Ni, with one Ni vacancy, along interfaces of NiAl (CsCl type), in which the liner or cap changes"], "method": "Plane-wave PAW r²SCAN, at a cutoff of 570 eV, with no spin–orbit coupling, zero-point energy, tunnelling or entropy. The periodic cell has 320 sites and one defect, 8.6 Å from its images. Its size is fixed, as are the atoms at its second interface, 12.1 Å away through the NiAl and 10.9 Å on the other side. The perfect crystal's cell has 128 sites, and meshes that are about as dense. A learned potential proposed the defect's forms and the hops between them, some of several atoms at once, from 4.5 Å into the NiAl, where heights are negative, to 1.0 Å beyond the interface. The guest wasn't tried on the sites of the SiO2 or inside that, where it may lie lower. An optimiser of ours then relaxed on r²SCAN's forces the forms that might be lowest, and the forms and saddles of the lowest routes, aiming at 0.03 eV/Å, on 2 k-points and with a Gaussian smearing of 0.25 eV. Those runs had no spin. It passed by those of the host's hops that the potential, corrected by the case's DFT results, put about 0.3 eV or more under their route's top. For some lesser hop it found only a path that stays under the route's top, and no saddle. Hops in which atoms pass from site to site in a ring round the cell, or that take an antisite about half its width from the rest of the defect, were left out. Each relaxed hop was traced from end to end, in steps that move no atom by more than about 1 Å, so a short one may have no points but its ends and its top. No frequencies were calculated. Each energy is a single point on 14 k-points, with a search for lower electronic states, extrapolated from a smearing of 0.15 eV. There the program solves a few k-points and interpolates to the rest, and the search's trials take a coarser mesh. The other methods are such single points on r²SCAN's deciding structures, on 14 k-points, scaled to their own volume of NiAl: PBEsol (510 eV, lengths × 0.9993) and RPBE (510 eV, lengths × 1.0186). Lengths, charges and moments are r²SCAN's. A route is a chain of hops that carries Pt on without end, at least partly along the named direction, and its migration barrier is its highest point over that defect's lowest form. A guest and its vacancy or extra atom travel together, within about half the cell's width, so routes on which they part are left out. Of the host's atoms only Ni was sent from site to site, so forms and routes with antisites weren't sought, though any that turned up count. They could raise or lower the barrier. Each migration barrier counts from the lowest state in its own cell, so where the interface binds the mover it can have a higher one than the crystal and still carry more.", "known_errors": "In random cases without a gap, a second search, twice as hard and on another potential, changed the easiest direction's value by 0.03 eV on average (2% of the mean value), and by over 0.1 eV in 4 of 32, and the other direction's by 0.02 eV on average (1% of the mean value), and by over 0.1 eV in 3 of 32. In tests, mostly of metals' grain boundaries, a new search in a cell of about twice the area changed the easiest direction's value by 0.15 eV on average (8% of the mean value), and by over 0.1 eV in 7 of 12, and the other direction's by 0.13 eV on average (6% of the mean value), and by over 0.1 eV in 3 of 11. One ordered boundary or interface at 0 K isn't a real one, which is more disordered and has many routes. ", "lab_check": "This sort missed its lab check, of activation energies along wires' interfaces. Differences between liners or caps were off by 0.39 eV, or 128% of their measured size. Real liners and caps are often amorphous, and ours are crystals.", "clean_interface": {"method": "r²SCAN", "surface_cells_of_wire_and_partner": [15, 8], "angle_between_their_shortest_lattice_vectors_deg": 30.0, "wire_strain_percent": 0, "partner_principal_strains_percent": [2.9, 0.8], "wire_thickness_A": 12.1, "partner_thickness_A": 10.9, "wire_atoms_in_a_full_layer": 30, "wire_atoms_added_at_the_interface": 4, "wires_outer_layers": [{"atoms": 5, "spacing_from_the_partners_first_layer_A": 0.46}, {"atoms": 29, "spacing_from_the_partners_first_layer_A": 2.39}], "pairs_across_the_interface": {"Al-O": {"shortest_A": 1.72, "within_2.24_A": {"pairs_per_nm2": 14.4, "mean_A": 1.88}}, "Al-Si": {"shortest_A": 2.82}, "Ni-O": {"shortest_A": 2.18, "within_2.28_A": {"pairs_per_nm2": 1.1, "mean_A": 2.21}}, "Ni-Si": {"shortest_A": 3.21}}, "work_of_separation_J_m2": 5.68, "parted_face": "The faces keep the interface's own arrangement or number of atoms, so they aren't both perfect.", "work_of_adhesion_against_a_perfect_face_J_m2": 5.0, "work_of_parting_one_layer_within_the_wire_J_m2": 3.37, "bonds_that_the_partners_bare_face_formed_A": {"O-O": [1.44, 1.61, 1.61, 1.61, 1.61, 1.62, 1.62]}, "partner": "Every layer of it has distorted, by 0.31 to 1.19 Å.", "found_by": "learned potentials' searches over translations and the number of the wire's formula units, with the lowest forms relaxed in r²SCAN. The orientation and termination were chosen, and the interface was kept sharp.", "antisites": "The clean interface already has Ni on sites of the crystal's Al (1.3 to 1.6 Å from the plane). Sites here are named by their atoms in the clean cell. So a guest or vacancy in such an atom's place is really on the other sublattice, and its binding includes that antisite's removal, while the other element in its place restores the crystal's order."}, "doubts": ["Some of these results are doubtful; see the notes after them."], "in_the_perfect_crystal": [{"defect": "Pt in place of Ni, with one Ni vacancy", "searched": {"PET-MAD": {"starts": 20, "forms": 5, "paths": 14}, "r²SCAN": {"forms": 5, "paths": 4}}, "forms": [{"form": "A", "Pt": {"neighbours_A": {"Al": [2.54, 2.54, 2.55, 2.55, 2.55, 2.55, 2.55, 2.55], "Ni": [2.85, 2.85, 2.85, 2.85, 2.85]}, "next_atom_beyond_those_A": 4.05, "Voronoi_volume_A3": 12.7, "from_the_nearest_Ni_site_A": 0.03, "Bader_charge_e": -3.33}, "emptiest_Ni_site_before_it_was_emptied": {"neighbours_A": {"Al": [2.48, 2.48, 2.48, 2.48, 2.48, 2.48, 2.48, 2.48], "Ni": [2.86, 2.86, 2.86, 2.86, 2.86, 2.86]}, "next_atom_beyond_those_A": 4.05, "Voronoi_volume_A3": 11.7}, "nearest_atom_to_that_site_now_A": 2.43, "Pt_to_that_A": 2.89, "over_the_lowest_form_eV": {"r²SCAN": 0.0}}, {"form": "B", "Pt": {"neighbours_A": {"Al": [2.56, 2.56, 2.56, 2.56, 2.56, 2.56, 2.56, 2.56], "Ni": [2.82, 2.82, 2.86, 2.86, 2.86, 2.86]}, "next_atom_beyond_those_A": 4.06, "Voronoi_volume_A3": 12.5, "from_the_nearest_Ni_site_A": 0.0, "Bader_charge_e": -3.06}, "emptiest_Ni_site_before_it_was_emptied": {"neighbours_A": {"Al": [2.48, 2.48, 2.48, 2.48, 2.48, 2.48, 2.48, 2.48], "Ni": [2.86, 2.86, 2.86, 2.86, 2.86, 2.86]}, "next_atom_beyond_those_A": 4.05, "Voronoi_volume_A3": 11.7}, "nearest_atom_to_that_site_now_A": 2.42, "Pt_to_that_A": 5.73, "over_the_lowest_form_eV": {"r²SCAN": 0.07}}, {"form": "C", "Pt": {"neighbours_A": {"Al": [2.55, 2.56, 2.56, 2.56, 2.56, 2.56, 2.57, 2.57], "Ni": [2.85, 2.85, 2.85, 2.85, 2.87, 2.87]}, "next_atom_beyond_those_A": 4.03, "Voronoi_volume_A3": 12.6, "from_the_nearest_Ni_site_A": 0.02, "Bader_charge_e": -3.05}, "emptiest_Ni_site_before_it_was_emptied": {"neighbours_A": {"Al": [2.48, 2.48, 2.48, 2.48, 2.48, 2.48, 2.48, 2.48], "Ni": [2.86, 2.86, 2.86, 2.86, 2.86, 2.86]}, "next_atom_beyond_those_A": 4.05, "Voronoi_volume_A3": 11.7}, "nearest_atom_to_that_site_now_A": 2.39, "Pt_to_that_A": 4.03, "over_the_lowest_form_eV": {"r²SCAN": 0.13}}, {"form": "D", "Pt": {"neighbours_A": {"Al": [2.46, 2.64, 2.64, 2.69, 2.9, 2.97, 2.98], "Ni": [2.6, 2.6, 2.62, 2.64, 2.64, 2.68]}, "next_atom_beyond_those_A": 3.92, "Voronoi_volume_A3": 13.5, "from_the_nearest_Ni_site_A": 2.33}, "antisites": ["Al on Ni, 4.0 Å from the empty site", "Pt on Al, 2.5 Å from the empty site"], "element_of_the_empty_site": "Ni", "emptiest_Ni_site_before_it_was_emptied": {"neighbours_A": {"Al": [2.48, 2.48, 2.48, 2.48, 2.48, 2.48, 2.48, 2.48], "Ni": [2.86, 2.86, 2.86, 2.86, 2.86, 2.86]}, "next_atom_beyond_those_A": 4.05, "Voronoi_volume_A3": 11.7}, "nearest_atom_to_that_site_now_A": 0.06, "Pt_to_that_A": 2.51, "host_atoms_well_off_their_sites": 1, "over_the_lowest_form_eV": {"r²SCAN": 2.11}}], "main_hops": [{"hop": 1, "between_forms": ["C", "D"], "atoms_that_move_A": [["Al", 2.34], ["Pt", 2.32]], "Pt_at_the_top": {"neighbours_A": {"Al": [2.45, 2.45, 2.45, 2.53], "Ni": [2.53, 2.57, 2.57]}, "next_atom_beyond_those_A": 2.89, "Voronoi_volume_A3": 14.2}, "top_over_its_two_ends_eV": {"r²SCAN": [2.54, 0.56]}, "top_over_the_lowest_form_eV": {"r²SCAN": 2.67}}, {"hop": 2, "between_forms": ["D", "D"], "atoms_that_move_A": [["Al", 2.22], ["Al", 2.22]], "Al_at_the_top": {"neighbours_A": {"Pt": [2.44], "Ni": [2.45, 2.51, 2.51], "Al": [2.51, 2.52, 2.65, 2.83, 2.84, 2.84]}, "next_atom_beyond_those_A": 3.3, "Voronoi_volume_A3": 13.8}, "top_over_its_two_ends_eV": {"r²SCAN": [0.87, 0.87]}, "top_over_the_lowest_form_eV": {"r²SCAN": 2.98}}], "lowest_route_in_any_direction": {"hops_in_a_repeat": 7, "repeat_A": 4.04, "highest_hop": 2, "migration_barrier_eV": {"r²SCAN": 2.98, "PBEsol": 2.77, "RPBE": 2.58}}}], "at_the_interface": [{"defect": "Pt in place of Ni, with one Ni vacancy", "searched": {"PET-MAD": {"starts": 292, "forms": 345, "paths": 403}, "r²SCAN": {"forms": 62, "paths": 27, "further_tops_looked_at": 6}}, "forms": [{"form": "A", "Pt": {"height_A": -2.99, "neighbours_A": {"Al": [2.52, 2.53, 2.53, 2.58, 2.63, 2.64, 2.69, 2.72], "Ni": [2.76, 2.79, 2.96, 3.03]}, "next_atom_beyond_those_A": 3.17, "Voronoi_volume_A3": 13.8, "from_the_nearest_Ni_site_A": 0.19}, "emptiest_Ni_site_before_it_was_emptied": {"height_A": -1.55, "neighbours_A": {"Al": [2.29, 2.31, 2.48, 2.52, 2.61], "Ni": [2.48, 2.59, 2.74]}, "next_atom_beyond_those_A": 2.88, "Voronoi_volume_A3": 14.7}, "nearest_atom_to_that_site_now_A": 2.16, "Pt_to_that_A": 2.41, "over_the_lowest_form_eV": {"r²SCAN": 0.0}}, {"form": "B", "Pt": {"height_A": -1.33, "neighbours_A": {"Al": [2.45, 2.46, 2.52, 2.58, 2.73], "O": [2.46, 3.02], "Ni": [2.73, 2.85]}, "next_atom_beyond_those_A": 3.22, "Voronoi_volume_A3": 15.8, "from_the_nearest_Ni_site_A": 0.08}, "emptiest_Ni_site_before_it_was_emptied": {"height_A": -1.55, "neighbours_A": {"Al": [2.29, 2.31, 2.48, 2.52, 2.61], "Ni": [2.48, 2.59, 2.74]}, "next_atom_beyond_those_A": 2.88, "Voronoi_volume_A3": 14.7}, "nearest_atom_to_that_site_now_A": 2.15, "Pt_to_that_A": 2.9, "host_atoms_well_off_their_sites": 1, "over_the_lowest_form_eV": {"r²SCAN": 0.03}}, {"form": "C", "Pt": {"height_A": -1.36, "neighbours_A": {"Al": [2.47, 2.49, 2.57, 2.61, 2.63, 2.64], "Ni": [2.8, 2.81, 2.83, 3.02]}, "next_atom_beyond_those_A": 3.38, "Voronoi_volume_A3": 16.5, "from_the_nearest_Ni_site_A": 0.08, "Bader_charge_e": -2.63}, "emptiest_Ni_site_before_it_was_emptied": {"height_A": -3.22, "neighbours_A": {"Al": [2.4, 2.42, 2.46, 2.47, 2.5, 2.56, 2.57, 2.74], "Ni": [2.73, 2.74, 2.77, 2.91, 2.95, 3.01]}, "next_atom_beyond_those_A": 3.9, "Voronoi_volume_A3": 12.0}, "nearest_atom_to_that_site_now_A": 2.18, "Pt_to_that_A": 3.95, "over_the_lowest_form_eV": {"r²SCAN": 0.64}}, {"form": "D", "Pt": {"height_A": -3.11, "neighbours_A": {"Al": [2.51, 2.54, 2.54, 2.56, 2.62, 2.69, 2.78, 2.89], "Ni": [2.7, 2.73, 2.78, 2.88, 2.97, 3.17]}, "next_atom_beyond_those_A": 3.7, "Voronoi_volume_A3": 13.4, "from_the_nearest_Ni_site_A": 0.16}, "emptiest_Ni_site_before_it_was_emptied": {"height_A": -1.73, "neighbours_A": {"Al": [2.33, 2.33, 2.39, 2.4, 2.44], "Ni": [2.43, 2.45, 2.62, 2.66, 2.87, 2.93], "O": [2.98]}, "next_atom_beyond_those_A": 3.53, "Voronoi_volume_A3": 11.6}, "nearest_atom_to_that_site_now_A": 2.08, "Pt_to_that_A": 3.6, "over_the_lowest_form_eV": {"r²SCAN": 0.68}}, {"form": "E", "Pt": {"height_A": -1.5, "neighbours_A": {"Al": [2.38, 2.44, 2.58, 2.58, 2.59], "Ni": [2.54, 2.7, 2.78, 2.99], "O": [2.95]}, "next_atom_beyond_those_A": 3.15, "Voronoi_volume_A3": 16.2, "from_the_nearest_Ni_site_A": 0.08}, "emptiest_Ni_site_before_it_was_emptied": {"height_A": -1.7, "neighbours_A": {"Al": [2.33, 2.36, 2.39, 2.44, 2.44], "Ni": [2.43, 2.48, 2.57, 2.72, 2.8]}, "next_atom_beyond_those_A": 2.93, "Voronoi_volume_A3": 11.9}, "nearest_atom_to_that_site_now_A": 2.11, "Pt_to_that_A": 4.03, "over_the_lowest_form_eV": {"r²SCAN": 0.81}}, {"form": "F", "Pt": {"height_A": -1.38, "neighbours_A": {"Al": [2.45, 2.59, 2.61, 2.78, 2.79, 2.85], "Ni": [2.61, 2.61, 2.65, 2.66, 2.7]}, "next_atom_beyond_those_A": 3.49, "Voronoi_volume_A3": 14.7, "from_the_nearest_Ni_site_A": 0.12}, "emptiest_Ni_site_before_it_was_emptied": {"height_A": -3.44, "neighbours_A": {"Al": [2.43, 2.47, 2.47, 2.48, 2.49, 2.51, 2.69], "Ni": [2.52, 2.66, 2.82, 2.82, 2.84, 2.86, 2.92]}, "next_atom_beyond_those_A": 3.93, "Voronoi_volume_A3": 11.8}, "nearest_atom_to_that_site_now_A": 2.35, "Pt_to_that_A": 2.45, "over_the_lowest_form_eV": {"r²SCAN": 0.92}}, {"form": "G", "Pt": {"height_A": -1.35, "neighbours_A": {"Al": [2.36, 2.62, 2.65, 2.75, 2.75, 2.95], "Ni": [2.55, 2.6, 2.61, 2.65, 2.75]}, "next_atom_beyond_those_A": 3.6, "Voronoi_volume_A3": 14.3, "from_the_nearest_Ni_site_A": 0.11, "Bader_charge_e": -2.24}, "emptiest_Ni_site_before_it_was_emptied": {"height_A": -1.49, "neighbours_A": {"Al": [2.36, 2.36, 2.41, 2.46, 2.47, 2.51], "Ni": [2.52, 2.72, 2.74, 2.82, 2.83]}, "next_atom_beyond_those_A": 3.18, "Voronoi_volume_A3": 12.4}, "nearest_atom_to_that_site_now_A": 2.22, "Pt_to_that_A": 2.42, "over_the_lowest_form_eV": {"r²SCAN": 0.96}}, {"form": "H", "Pt": {"height_A": -3.18, "neighbours_A": {"Al": [2.5, 2.53, 2.55, 2.57, 2.57, 2.61, 2.62, 2.66], "Ni": [2.75, 2.79, 2.81, 2.91, 2.95, 2.97]}, "next_atom_beyond_those_A": 3.9, "Voronoi_volume_A3": 12.7, "from_the_nearest_Ni_site_A": 0.05}, "emptiest_Ni_site_before_it_was_emptied": {"height_A": -1.43, "neighbours_A": {"Al": [2.35, 2.39, 2.53, 2.55, 2.57, 2.62], "Ni": [2.7, 2.72, 2.72]}, "next_atom_beyond_those_A": 3.05, "Voronoi_volume_A3": 15.5}, "nearest_atom_to_that_site_now_A": 2.16, "Pt_to_that_A": 3.93, "over_the_lowest_form_eV": {"r²SCAN": 1.32}}, {"form": "I", "Pt": {"height_A": -1.52, "neighbours_A": {"Al": [2.39, 2.43, 2.54, 2.55, 2.6], "Ni": [2.57, 2.69, 2.83, 2.9], "O": [2.98]}, "next_atom_beyond_those_A": 3.16, "Voronoi_volume_A3": 16.0, "from_the_nearest_Ni_site_A": 0.04}, "emptiest_Ni_site_before_it_was_emptied": {"height_A": -3.21, "neighbours_A": {"Al": [2.44, 2.45, 2.48, 2.53, 2.55, 2.56, 2.63, 2.66], "Ni": [2.69, 2.72, 2.75, 2.79, 2.92]}, "next_atom_beyond_those_A": 3.18, "Voronoi_volume_A3": 12.1}, "nearest_atom_to_that_site_now_A": 2.28, "Pt_to_that_A": 3.82, "over_the_lowest_form_eV": {"r²SCAN": 1.37}}, {"form": "J", "Pt": {"height_A": -1.76, "neighbours_A": {"Al": [2.39, 2.44, 2.44, 2.47, 2.52], "Ni": [2.54, 2.57, 2.67, 2.73, 2.83, 2.96], "O": [2.94]}, "next_atom_beyond_those_A": 3.76, "Voronoi_volume_A3": 12.7, "from_the_nearest_Ni_site_A": 0.06}, "emptiest_Ni_site_before_it_was_emptied": {"height_A": -3.21, "neighbours_A": {"Al": [2.44, 2.45, 2.48, 2.53, 2.55, 2.56, 2.63, 2.66], "Ni": [2.69, 2.72, 2.75, 2.79, 2.92]}, "next_atom_beyond_those_A": 3.18, "Voronoi_volume_A3": 12.1}, "nearest_atom_to_that_site_now_A": 2.23, "Pt_to_that_A": 3.71, "host_atoms_well_off_their_sites": 1, "over_the_lowest_form_eV": {"r²SCAN": 1.69}}], "main_hops": [{"hop": 1, "between_forms": ["one that isn't listed", "B"], "atoms_that_move_A": [["Ni", 3.79]], "Ni_at_the_top": {"height_A": -1.6, "neighbours_A": {"Ni": [2.33, 2.35, 2.62], "Al": [2.37, 2.48, 2.71], "Pt": [2.61], "O": [2.89]}, "next_atom_beyond_those_A": 3.48, "Voronoi_volume_A3": 17.1}, "top_over_the_lowest_form_eV": {"r²SCAN": 2.79}}, {"hop": 2, "between_forms": ["I", "E"], "atoms_that_move_A": [["Ni", 3.8]], "Ni_at_the_top": {"height_A": -1.32, "neighbours_A": {"O": [2.32], "Ni": [2.45, 2.56, 2.57], "Al": [2.5, 2.6], "Pt": [2.57]}, "next_atom_beyond_those_A": 2.93, "Voronoi_volume_A3": 15.1, "moment_muB": 0.69}, "top_over_its_two_ends_eV": {"r²SCAN": [1.44, 2.0]}, "top_over_the_lowest_form_eV": {"r²SCAN": 2.81}}, {"hop": 3, "between_forms": ["J", "D"], "atoms_that_move_A": [["Pt", 3.57]], "Pt_at_the_top": {"height_A": -1.51, "neighbours_A": {"Al": [2.37, 2.43, 2.72, 2.89, 2.96], "Ni": [2.5, 2.63, 2.64], "O": [2.89]}, "next_atom_beyond_those_A": 3.07, "Voronoi_volume_A3": 16.2}, "top_over_its_two_ends_eV": {"r²SCAN": [1.12, 2.14]}, "top_over_the_lowest_form_eV": {"r²SCAN": 2.82}}, {"hop": 4, "between_forms": ["H", "C"], "atoms_that_move_A": [["Pt", 3.93]], "Pt_at_the_top": {"height_A": -1.3, "neighbours_A": {"Al": [2.44, 2.46, 2.58, 3.05], "Ni": [2.51, 2.7, 2.89]}, "next_atom_beyond_those_A": 3.26, "Voronoi_volume_A3": 19.8}, "top_over_its_two_ends_eV": {"r²SCAN": [1.5, 2.18]}, "top_over_the_lowest_form_eV": {"r²SCAN": 2.82}}, {"hop": 5, "between_forms": ["F", "G"], "atoms_that_move_A": [["Ni", 3.0]], "Ni_at_the_top": {"height_A": -1.98, "neighbours_A": {"Al": [2.18, 2.22, 2.53], "Pt": [2.39], "Ni": [2.64]}, "next_atom_beyond_those_A": 2.75, "Voronoi_volume_A3": 15.0}, "top_over_its_two_ends_eV": {"r²SCAN": [2.1, 2.06]}, "top_over_the_lowest_form_eV": {"r²SCAN": 3.02}}], "lowest_route_along_[001]": {"hops_in_a_repeat": 19, "repeat_A": {"[001]": 8.59, "[1-10]": 0.0}, "highest_hop": 3, "migration_barrier_eV": {"r²SCAN": 2.82, "PBEsol": 2.74, "RPBE": 2.55}}, "lowest_route_along_[1-10]": {"hops_in_a_repeat": 45, "repeat_A": {"[001]": 8.59, "[1-10]": 20.25}, "highest_hop": 5, "migration_barrier_eV": {"r²SCAN": 3.02, "PBEsol": 2.81, "RPBE": 2.55}}}], "result": {"in the perfect crystal": {"migration_barrier_eV": {"r²SCAN": 2.98, "PBEsol": 2.77, "RPBE": 2.58}}, "along [001]": {"migration_barrier_eV": {"r²SCAN": 2.82, "PBEsol": 2.74, "RPBE": 2.55}}, "along [1-10]": {"migration_barrier_eV": {"r²SCAN": 3.02, "PBEsol": 2.81, "RPBE": 2.55}}, "segregation_energy_eV_negative_if_bound": {"r²SCAN": -1.55, "PBEsol": -1.38, "RPBE": -1.42}, "easiest_top_over_the_lowest_state_in_the_perfect_crystal_eV": {"r²SCAN": 1.26, "PBEsol": 1.36, "RPBE": 1.13}, "easiest_direction_less_the_perfect_crystal_eV": {"r²SCAN": -0.17, "PBEsol": -0.03, "RPBE": -0.03}, "agreement": "In r²SCAN the migration barrier is lower along the interface. In PBEsol and RPBE the difference is within 0.05 eV of zero. They span 0.14 eV, or 82% of the largest.", "with_the_segregation_energy_counted": {"about": "That difference plus the segregation energy is the change in the activation energy of the flux that this defect carries, while it's dilute and in equilibrium with the perfect crystal. A strongly bound one soon fills its sites, and then gains less. Another defect may carry more.", "easiest_direction_less_the_perfect_crystal_eV": {"r²SCAN": -1.72, "PBEsol": -1.41, "RPBE": -1.44}, "agreement": "The methods agree on the sign. In r²SCAN, PBEsol and RPBE that flux has a lower activation energy along the interface. They span 0.31 eV, or 18% of the largest."}, "log10_rates": {"about": "The common logarithm of (kT/h) exp(−E/kT), per second, with that migration barrier as E. The prefactor is assumed, and entropies and correlation are left out, so it may be off by a few powers of ten. It's for a defect that is already there.", "at_100_C": {"easiest direction": {"r²SCAN": -25.2, "PBEsol": -24.1, "RPBE": -21.5, "spread": 3.7}, "perfect crystal": {"r²SCAN": -27.4, "PBEsol": -24.5, "RPBE": -22.0, "spread": 5.4}}, "at_400_C": {"easiest direction": {"r²SCAN": -8.0, "PBEsol": -7.4, "RPBE": -5.9, "spread": 2.1}, "perfect crystal": {"r²SCAN": -9.2, "PBEsol": -7.6, "RPBE": -6.2, "spread": 3.0}}}}, "structures": {"of": "Pt in place of Ni, with one Ni vacancy, at the interface, relaxed in r²SCAN", "cell_A": [[8.5906, 0.0, 0.0], [0.0, 20.2483, 0.0], [-0.2055, -1.1179, 22.9978]], "interface_at_z_A": 11.5, "symbols": "Al Al Al Al Al Al Al Al Al Al Al Al Al Al Al Si Si Si Si Si Si Si Si O O O O O O O O O O O O O O O O Ni Ni Ni Ni Ni Ni Ni Ni Ni Ni Ni Ni Ni Ni Ni Al Al Al Al Al Al Al Al Al Al Al Al Al Al Al Al Al Al Al Al Al Al Al Al Al Al Al Al Al Al Al Al Al Al Al Al Al Al Al Al Al Al Al Al Al Al Al Al Al Al Al Al Al Al Al Al Al Al Al Al Al Al Al Al Al Al Al Al Al Al Al Al Al Al Al O O O O O O O O O O O O O O O O Si Si Si Si Si Si Si Si O O O O O O O O O O O O O O O O Si Si Si Si Si Si Si Si O O O O O O O O O O O O O O O O Si Si Si Si Si Si Si Si O O O O O O O O O O O O O O O O Si Si Si Si Si Si Si Si O O O O O O O O O O O O O O O O Al Al Ni Ni Ni Ni Ni Ni Ni Ni Ni Ni Ni Ni Ni Ni Ni Ni Ni Ni Ni Ni Ni Ni Ni Ni Ni Ni Ni Ni Ni Ni Ni Ni Ni Ni Ni Ni Ni Ni Ni Ni Ni Ni Ni Ni Ni Ni Ni Ni Ni Ni Ni Ni Ni Ni Ni Ni Ni Ni Ni Ni Ni Ni Ni Ni Ni Ni Ni Ni Ni Ni Ni Ni Ni Ni Ni Pt", "lowest_form_A": [[0.32, 1.73, 0.01], [-0.1, 4.44, 22.55], [0.33, 8.46, 22.94], [0.19, 12.48, 23.0], [0.07, 16.78, 22.88], [2.83, 0.67, 22.97], [3.29, 5.0, 22.6], [2.36, 9.73, 21.54], [2.89, 12.56, 22.99], [3.01, 16.68, 22.89], [5.64, 0.66, 22.92], [6.07, 5.73, 0.18], [5.98, 9.55, 0.02], [5.87, 12.32, 22.56], [5.81, 16.92, 22.61], [6.15, -0.82, 20.42], [6.05, 14.71, 20.44], [5.92, 9.85, 20.38], [5.83, 4.63, 20.53], [1.69, 17.09, 20.41], [1.72, 12.2, 20.11], [1.8, 7.1, 20.4], [1.35, 2.23, 20.61], [6.41, 18.18, 21.43], [6.56, 13.49, 21.38], [6.09, 8.53, 21.29], [6.87, 3.85, 21.57], [2.34, 15.92, 21.35], [2.2, 10.68, 20.13], [2.33, 6.0, 21.45], [1.42, 0.97, 21.67], [5.23, 15.69, 21.45], [5.42, 11.06, 21.35], [4.89, 5.3, 21.72], [5.48, 0.41, 21.19], [1.46, 12.82, 21.64], [1.16, 8.38, 21.2], [1.01, 3.58, 21.42], [0.73, 17.83, 21.5], [7.41, 20.07, 0.19], [7.31, 3.6, 0.29], [7.67, 7.64, 0.39], [7.73, 11.6, 0.33], [7.57, 15.77, 0.08], [1.77, 19.88, 0.2], [2.13, 4.27, 0.26], [1.57, 7.4, 0.3], [1.76, 11.62, 0.53], [1.49, 14.75, 22.98], [4.41, 19.92, 0.24], [4.51, 3.78, 0.38], [3.17, 9.55, 0.44], [4.38, 11.6, 0.14], [4.62, 15.63, 0.08], [0.36, 3.67, 2.02], [0.37, 7.72, 2.26], [0.28, 11.74, 2.33], [0.33, 15.74, 1.97], [0.27, 19.83, 2.03], [3.12, 3.61, 2.24], [3.2, 7.75, 2.05], [3.26, 11.71, 2.26], [3.18, 15.75, 1.95], [3.12, 19.82, 2.11], [6.0, 3.68, 2.19], [6.0, 7.66, 2.08], [6.05, 11.73, 2.08], [6.06, 15.77, 1.98], [6.0, 19.87, 2.05], [0.31, 5.68, 4.14], [0.28, 9.73, 4.22], [0.3, 13.78, 4.15], [0.27, 17.79, 3.9], [0.28, 1.62, 4.06], [3.16, 5.68, 4.16], [3.22, 9.73, 4.2], [3.21, 13.78, 4.11], [3.18, 17.8, 3.94], [3.14, 1.61, 4.11], [6.03, 5.67, 4.1], [6.06, 9.72, 4.16], [6.04, 13.78, 4.08], [6.04, 17.81, 3.96], [6.03, 1.62, 4.08], [0.31, 7.72, 6.15], [0.31, 11.78, 6.27], [0.36, 15.79, 6.06], [0.29, 19.86, 6.07], [0.3, 3.68, 6.18], [3.2, 7.71, 6.14], [3.2, 11.78, 6.25], [3.13, 15.8, 6.04], [3.13, 19.87, 6.04], [3.12, 3.66, 6.14], [6.02, 7.7, 6.12], [6.03, 11.79, 6.24], [6.03, 15.8, 6.06], [6.04, 19.86, 6.04], [6.06, 3.66, 6.14], [0.32, 9.71, 8.19], [0.36, 13.85, 8.34], [0.38, 17.86, 7.97], [0.29, 1.65, 8.17], [0.28, 5.74, 8.22], [3.18, 9.75, 8.2], [3.24, 13.81, 8.24], [3.06, 17.87, 7.92], [3.14, 1.64, 8.04], [3.15, 5.68, 8.13], [6.03, 9.69, 8.17], [6.01, 14.0, 8.37], [6.05, 17.84, 7.94], [6.04, 1.6, 8.07], [6.08, 5.68, 8.1], [0.41, 11.74, 10.43], [0.24, 15.99, 10.25], [0.14, -0.29, 10.34], [0.38, 3.62, 10.62], [0.9, 8.09, 12.21], [3.26, 11.61, 10.4], [3.44, 16.24, 10.99], [3.27, -0.35, 10.15], [3.24, 3.7, 10.48], [3.11, 7.67, 10.44], [6.01, 11.5, 10.74], [5.95, 17.72, 11.64], [5.59, 1.09, 11.94], [5.98, 3.66, 10.04], [6.07, 7.67, 10.22], [4.35, 17.15, 12.46], [4.6, 12.38, 11.67], [4.94, 6.82, 13.16], [4.44, 1.67, 13.11], [0.0, 15.33, 11.87], [0.4, 9.5, 13.08], [0.63, 4.2, 12.32], [0.21, -0.42, 12.28], [7.01, 17.26, 12.94], [7.64, 11.56, 11.78], [7.05, 5.59, 12.3], [7.08, 1.52, 12.72], [3.16, 14.59, 11.74], [2.72, 7.97, 12.32], [3.64, 4.11, 12.26], [2.66, 19.13, 13.05], [8.09, 16.11, 13.17], [8.11, 10.82, 13.21], [8.33, 5.2, 13.19], [8.21, 0.64, 13.41], [3.94, 13.51, 12.7], [3.8, 7.82, 13.55], [4.01, 3.13, 13.5], [3.87, 18.24, 13.57], [5.15, 19.19, 13.86], [5.1, 14.3, 13.53], [4.4, 9.25, 14.0], [5.29, 4.14, 13.94], [0.85, 17.12, 13.65], [0.39, 11.99, 13.93], [0.59, 6.62, 13.7], [0.77, 1.61, 13.99], [7.57, 15.06, 14.28], [6.75, 10.44, 13.97], [7.78, 4.59, 14.6], [7.57, -0.25, 14.62], [2.95, 12.7, 13.73], [2.96, 7.18, 14.78], [2.92, 3.05, 14.68], [3.3, 17.4, 14.84], [6.1, -0.67, 15.13], [6.1, 14.55, 14.79], [5.7, 9.64, 14.89], [6.3, 4.38, 15.22], [1.7, 17.24, 15.11], [1.78, 12.15, 14.74], [1.43, 6.93, 15.17], [1.73, 2.06, 15.19], [6.16, 18.27, 16.05], [6.23, 13.14, 15.55], [6.31, 8.3, 15.57], [6.22, 3.08, 16.14], [1.41, 15.85, 15.79], [2.06, 10.72, 15.46], [1.39, 5.64, 16.12], [2.27, 0.71, 15.87], [5.52, 15.67, 15.8], [5.28, 10.68, 16.05], [5.82, 5.7, 16.02], [5.42, 0.56, 15.92], [1.56, 13.23, 15.91], [0.92, 8.3, 15.86], [0.97, 2.96, 16.31], [1.18, 18.51, 15.94], [5.81, 16.9, 16.82], [5.72, 12.1, 16.68], [6.06, 7.15, 16.69], [5.69, 1.78, 16.94], [1.54, 14.58, 16.77], [1.54, 9.64, 16.57], [1.25, 4.34, 17.1], [1.75, -0.49, 16.82], [4.49, 17.08, 17.74], [4.38, 12.63, 17.4], [4.78, 7.5, 17.59], [4.3, 2.15, 17.68], [0.23, 14.6, 17.72], [0.36, 10.26, 17.48], [-0.09, 4.62, 17.98], [0.54, 0.02, 17.74], [7.15, 16.63, 17.67], [6.92, 11.92, 17.72], [7.4, 7.03, 17.6], [6.83, 1.34, 17.98], [2.91, 14.76, 17.6], [2.82, 9.23, 17.46], [2.6, 4.19, 18.0], [3.04, -0.96, 17.65], [8.19, 15.82, 18.58], [8.05, 11.12, 18.53], [7.96, 5.97, 18.68], [8.09, 0.71, 18.74], [3.85, 13.74, 18.43], [3.87, 8.53, 18.45], [3.62, 3.15, 18.75], [3.9, 18.33, 18.61], [5.21, 19.07, 19.16], [5.13, 14.4, 19.15], [4.82, 9.6, 19.2], [4.86, 3.88, 19.5], [0.84, 16.71, 19.08], [0.36, 12.26, 19.26], [0.65, 6.58, 19.42], [0.2, 1.93, 19.52], [7.43, 15.34, 19.9], [7.34, 10.18, 19.63], [6.75, 5.65, 19.7], [7.6, -0.41, 19.79], [2.9, 13.12, 19.57], [3.06, 7.68, 19.57], [2.78, 2.33, 19.85], [2.96, 17.93, 19.85], [5.24, 5.37, 12.29], [1.3, 18.4, 12.24], [7.42, 1.66, 1.99], [7.56, 5.67, 2.06], [7.48, 9.68, 2.05], [7.43, 13.75, 1.94], [7.37, 17.82, 1.77], [1.72, 1.57, 2.05], [1.76, 5.72, 2.18], [1.69, 9.74, 2.31], [1.76, 13.72, 2.11], [1.74, 17.78, 1.9], [4.57, 1.62, 2.05], [4.49, 5.69, 2.06], [4.72, 9.73, 2.19], [4.7, 13.74, 1.84], [4.66, 17.8, 1.84], [7.5, 3.65, 4.1], [7.44, 7.68, 4.1], [7.43, 11.78, 4.25], [7.46, 15.78, 4.0], [7.46, 19.84, 4.04], [1.68, 3.65, 4.16], [1.8, 7.71, 4.16], [1.78, 11.75, 4.26], [1.74, 15.78, 3.96], [1.68, 19.84, 4.05], [4.59, 3.64, 4.15], [4.61, 7.68, 4.07], [4.66, 11.75, 4.22], [4.62, 15.8, 3.99], [4.6, 19.83, 4.04], [7.48, 5.7, 6.14], [7.46, 9.74, 6.18], [7.48, 13.8, 6.26], [7.5, 17.8, 5.98], [7.48, 1.64, 6.12], [1.71, 5.71, 6.17], [1.75, 9.75, 6.2], [1.75, 13.77, 6.23], [1.71, 17.84, 5.87], [1.68, 1.64, 6.12], [4.61, 5.66, 6.15], [4.62, 9.74, 6.22], [4.62, 13.8, 6.2], [4.58, 17.85, 5.99], [4.6, 1.66, 6.09], [7.44, 7.71, 8.1], [7.61, 15.87, 8.04], [7.48, 19.88, 8.1], [7.54, 3.67, 8.22], [1.8, 7.72, 8.12], [1.79, 15.78, 8.3], [1.69, 19.9, 8.16], [1.72, 3.68, 8.26], [4.58, 7.69, 8.16], [4.62, 11.78, 8.31], [4.46, 15.88, 8.03], [4.58, 19.86, 7.98], [4.54, 3.66, 8.11], [7.47, 9.56, 10.06], [10.38, 11.82, 8.33], [7.49, 17.95, 9.79], [7.38, 1.7, 10.04], [0.33, 7.63, 10.05], [1.71, 9.71, 10.07], [1.94, 13.72, 10.23], [1.76, 17.88, 10.02], [1.8, 1.66, 10.0], [1.77, 5.66, 10.02], [4.65, 9.62, 10.04], [6.01, 16.05, 9.8], [5.93, 19.82, 10.14], [4.58, 1.68, 9.9], [4.65, 5.73, 9.96], [4.52, 17.9, 9.69], [7.4, 5.62, 10.14], [7.36, 11.88, 8.51]], "top_of_the_easiest_route_A": [[0.32, 1.73, 0.01], [-0.1, 4.44, 22.55], [0.33, 8.46, 22.94], [0.19, 12.48, 23.0], [0.07, 16.78, 22.88], [2.83, 0.67, 22.97], [3.29, 5.0, 22.6], [2.36, 9.73, 21.54], [2.89, 12.56, 22.99], [3.01, 16.68, 22.89], [5.64, 0.66, 22.92], [6.07, 5.73, 0.18], [5.98, 9.55, 0.02], [5.87, 12.32, 22.56], [5.81, 16.92, 22.61], [6.15, -0.82, 20.42], [6.05, 14.71, 20.44], [5.92, 9.85, 20.38], [5.83, 4.63, 20.53], [1.69, 17.09, 20.41], [1.72, 12.2, 20.11], [1.8, 7.1, 20.4], [1.35, 2.23, 20.61], [6.41, 18.18, 21.43], [6.56, 13.49, 21.38], [6.09, 8.53, 21.29], [6.87, 3.85, 21.57], [2.34, 15.92, 21.35], [2.2, 10.68, 20.13], [2.33, 6.0, 21.45], [1.42, 0.97, 21.67], [5.23, 15.69, 21.45], [5.42, 11.06, 21.35], [4.89, 5.3, 21.72], [5.48, 0.41, 21.19], [1.46, 12.82, 21.64], [1.16, 8.38, 21.2], [1.01, 3.58, 21.42], [0.73, 17.83, 21.5], [7.41, 20.07, 0.19], [7.31, 3.6, 0.29], [7.67, 7.64, 0.39], [7.73, 11.6, 0.33], [7.57, 15.77, 0.08], [1.77, 19.88, 0.2], [2.13, 4.27, 0.26], [1.57, 7.4, 0.3], [1.76, 11.62, 0.53], [1.49, 14.75, 22.98], [4.41, 19.92, 0.24], [4.51, 3.78, 0.38], [3.17, 9.55, 0.44], [4.38, 11.6, 0.14], [4.62, 15.63, 0.08], [0.37, 3.68, 2.02], [0.38, 7.74, 2.26], [0.28, 11.75, 2.33], [0.33, 15.75, 1.97], [0.27, 19.84, 2.02], [3.11, 3.62, 2.24], [3.2, 7.76, 2.06], [3.28, 11.72, 2.26], [3.18, 15.76, 1.94], [3.13, 19.83, 2.11], [6.0, 3.7, 2.2], [6.01, 7.67, 2.08], [6.05, 11.73, 2.08], [6.06, 15.78, 1.97], [6.0, 19.89, 2.04], [0.32, 5.7, 4.14], [0.29, 9.76, 4.22], [0.3, 13.8, 4.12], [0.25, 17.81, 3.91], [0.28, 1.64, 4.04], [3.16, 5.7, 4.16], [3.23, 9.75, 4.22], [3.24, 13.79, 4.08], [3.2, 17.81, 3.94], [3.14, 1.63, 4.09], [6.04, 5.69, 4.11], [6.07, 9.74, 4.16], [6.04, 13.8, 4.07], [6.04, 17.83, 3.95], [6.03, 1.65, 4.07], [0.32, 7.76, 6.16], [0.31, 11.81, 6.28], [0.35, 15.82, 6.05], [0.26, 19.89, 6.03], [0.31, 3.72, 6.19], [3.21, 7.75, 6.16], [3.23, 11.8, 6.24], [3.14, 15.83, 6.01], [3.14, 19.91, 6.0], [3.11, 3.7, 6.15], [6.04, 7.73, 6.13], [6.08, 11.83, 6.28], [6.07, 15.84, 6.03], [6.05, 19.89, 6.03], [6.07, 3.7, 6.14], [0.31, 9.81, 8.2], [0.46, 13.96, 8.21], [0.33, 17.84, 7.86], [0.28, 1.66, 8.17], [0.29, 5.78, 8.22], [3.2, 9.78, 8.2], [3.23, 13.92, 8.24], [3.06, 17.9, 7.84], [3.12, 1.67, 8.05], [3.15, 5.72, 8.16], [6.1, 9.82, 8.19], [6.02, 13.92, 8.35], [5.87, 17.9, 8.22], [6.05, 1.64, 8.03], [6.09, 5.72, 8.11], [0.35, 11.85, 10.35], [0.79, 16.08, 10.16], [-0.16, -0.24, 10.53], [0.38, 3.58, 10.59], [0.94, 7.97, 12.21], [3.28, 11.62, 10.35], [4.43, 15.54, 11.71], [3.43, -0.53, 10.08], [3.24, 3.69, 10.45], [3.14, 7.72, 10.41], [6.1, 11.77, 10.57], [5.94, 17.8, 11.5], [5.59, 1.02, 11.94], [5.96, 3.68, 10.04], [6.13, 7.71, 10.22], [4.58, 17.08, 12.68], [4.65, 12.18, 11.77], [4.94, 6.77, 13.2], [4.36, 1.63, 13.01], [0.18, 15.44, 11.75], [0.47, 9.36, 13.1], [0.63, 4.14, 12.3], [0.19, -0.35, 12.42], [7.15, 17.39, 12.72], [7.69, 11.32, 11.71], [7.06, 5.56, 12.31], [6.99, 1.5, 12.87], [3.14, 14.3, 11.98], [2.77, 7.94, 12.28], [3.62, 4.1, 12.24], [2.78, 19.08, 12.96], [8.16, 16.2, 13.02], [8.19, 10.69, 13.18], [8.34, 5.13, 13.18], [8.17, 0.69, 13.53], [3.97, 13.2, 12.85], [3.82, 7.81, 13.54], [4.0, 3.09, 13.47], [3.94, 18.25, 13.63], [5.18, 19.25, 13.93], [5.1, 14.29, 13.46], [4.45, 9.24, 13.95], [5.29, 4.08, 13.92], [0.91, 17.16, 13.61], [0.48, 11.89, 13.84], [0.63, 6.55, 13.69], [0.73, 1.7, 14.04], [7.55, 15.14, 14.1], [6.84, 10.39, 14.0], [7.79, 4.54, 14.6], [7.6, -0.2, 14.77], [3.11, 12.43, 13.97], [2.95, 7.24, 14.78], [2.95, 3.01, 14.7], [3.3, 17.45, 14.9], [6.11, -0.64, 15.21], [6.15, 14.59, 14.72], [5.72, 9.64, 14.87], [6.3, 4.35, 15.2], [1.7, 17.23, 15.1], [1.76, 12.02, 14.81], [1.44, 6.88, 15.16], [1.75, 2.05, 15.23], [6.16, 18.29, 16.1], [6.27, 13.18, 15.48], [6.28, 8.3, 15.6], [6.21, 3.08, 16.16], [1.42, 15.79, 15.7], [1.98, 10.6, 15.54], [1.44, 5.57, 16.08], [2.25, 0.64, 15.83], [5.56, 15.7, 15.73], [5.28, 10.72, 15.98], [5.82, 5.68, 15.98], [5.38, 0.57, 15.98], [1.49, 13.16, 15.91], [0.87, 8.19, 15.92], [1.04, 2.92, 16.39], [1.15, 18.44, 15.98], [5.81, 16.9, 16.81], [5.76, 12.12, 16.62], [6.05, 7.12, 16.68], [5.68, 1.79, 16.97], [1.53, 14.55, 16.73], [1.5, 9.52, 16.64], [1.27, 4.33, 17.12], [1.73, -0.53, 16.82], [4.49, 17.06, 17.73], [4.44, 12.66, 17.37], [4.78, 7.45, 17.61], [4.27, 2.16, 17.68], [0.24, 14.61, 17.69], [0.34, 10.16, 17.56], [-0.08, 4.62, 17.98], [0.53, 0.01, 17.73], [7.14, 16.6, 17.66], [6.98, 11.91, 17.64], [7.39, 7.01, 17.59], [6.82, 1.36, 18.01], [2.92, 14.72, 17.54], [2.81, 9.15, 17.48], [2.62, 4.23, 18.05], [3.03, -0.98, 17.64], [8.2, 15.8, 18.57], [8.06, 11.12, 18.52], [7.97, 5.97, 18.68], [8.09, 0.71, 18.74], [3.86, 13.73, 18.41], [3.89, 8.49, 18.47], [3.62, 3.16, 18.77], [3.9, 18.31, 18.6], [5.21, 19.06, 19.15], [5.12, 14.41, 19.15], [4.83, 9.59, 19.19], [4.87, 3.87, 19.51], [0.85, 16.71, 19.08], [0.37, 12.26, 19.24], [0.66, 6.59, 19.4], [0.21, 1.93, 19.52], [7.44, 15.32, 19.89], [7.32, 10.22, 19.64], [6.76, 5.64, 19.7], [7.6, -0.41, 19.79], [2.9, 13.11, 19.53], [3.09, 7.66, 19.61], [2.78, 2.33, 19.86], [2.96, 17.92, 19.85], [5.25, 5.35, 12.28], [1.33, 18.52, 12.2], [7.42, 1.67, 1.98], [7.56, 5.68, 2.07], [7.48, 9.68, 2.05], [7.43, 13.75, 1.92], [7.38, 17.83, 1.77], [1.73, 1.58, 2.04], [1.76, 5.72, 2.18], [1.71, 9.76, 2.33], [1.76, 13.73, 2.1], [1.74, 17.78, 1.9], [4.56, 1.63, 2.05], [4.5, 5.69, 2.07], [4.72, 9.74, 2.19], [4.7, 13.75, 1.82], [4.66, 17.81, 1.83], [7.5, 3.67, 4.09], [7.45, 7.7, 4.11], [7.44, 11.8, 4.25], [7.46, 15.8, 3.99], [7.44, 19.86, 4.02], [1.68, 3.66, 4.17], [1.81, 7.74, 4.17], [1.78, 11.78, 4.26], [1.74, 15.79, 3.96], [1.68, 19.82, 4.03], [4.59, 3.66, 4.16], [4.61, 7.7, 4.08], [4.68, 11.78, 4.24], [4.63, 15.81, 3.97], [4.61, 19.85, 4.03], [7.5, 5.73, 6.14], [7.47, 9.76, 6.17], [7.5, 13.83, 6.24], [7.43, 17.84, 6.0], [7.49, 1.69, 6.09], [1.72, 5.76, 6.18], [1.76, 9.8, 6.22], [1.79, 13.77, 6.13], [1.7, 17.87, 5.86], [1.67, 1.67, 6.11], [4.6, 5.69, 6.16], [4.66, 9.77, 6.24], [4.63, 13.82, 6.18], [4.63, 17.88, 6.02], [4.6, 1.72, 6.07], [7.46, 7.79, 8.11], [7.46, 11.95, 8.42], [7.52, 15.89, 8.08], [7.47, 19.87, 8.08], [7.54, 3.71, 8.2], [1.79, 7.78, 8.13], [1.82, 11.88, 8.28], [1.7, 19.94, 8.0], [1.71, 3.69, 8.32], [4.62, 7.74, 8.16], [4.65, 11.82, 8.31], [4.6, 15.86, 7.88], [4.58, 19.95, 7.92], [4.54, 3.69, 8.11], [7.48, 9.68, 10.1], [7.65, 14.05, 10.07], [7.59, 17.85, 9.76], [7.34, 1.76, 10.0], [0.32, 7.68, 10.05], [1.73, 9.76, 10.06], [1.92, 13.71, 10.23], [1.44, 18.38, 9.89], [1.78, 1.53, 10.01], [1.75, 5.69, 10.04], [4.7, 9.67, 10.02], [5.94, 15.93, 9.92], [5.92, 19.78, 10.1], [4.6, 1.65, 9.87], [4.67, 5.76, 9.96], [7.42, 5.64, 10.14], [3.52, 17.0, 9.99]]}, "notes_on_the_results": {"doubts": ["For Pt in place of Ni, with one Ni vacancy, in the perfect crystal: its route in any direction passes a form with an atom on another element's site, and such routes weren't sought systematically.", "At the interface a lone Ni vacancy's lowest route passes through antisites in r²SCAN. Those weren't sought systematically beside the guest, so the guest's barrier may be too high, and its values don't compare with that vacancy's."]}, "run_times": ["search for forms and paths on the learned potential PET-MAD, 3 runs (127 to 319 atoms): 22 to 29,504 s each on 16 vCPUs (AMD EPYC 9755, Intel Xeon).", "r²SCAN relaxations of forms, paths and saddles in the DFT code, 27 runs (127 to 319 atoms): 11 to 601 s each on one H100.", "force constants on the learned potential PET-MAD, from which DFT's optimiser starts, 23 runs (127 to 319 atoms): 43 to 1,356 s each on 8 vCPUs (AMD EPYC, AMD EPYC 9755).", "search for forms and paths on the learned potential PET-MAD, 19 runs (127 to 319 atoms): 1 to 6,202 s each on 8 vCPUs (AMD EPYC, AMD EPYC 9755, Intel Xeon).", "r²SCAN single point, with a search for lower electronic states, in the DFT code, 22 runs (127 to 320 atoms): 40 to 196 s each on one H100.", "PBEsol stresses of the perfect crystal, for its lattice, in the DFT code (2 atoms): 5 s on 16 vCPUs (AMD EPYC).", "PBEsol single point, with a search for lower electronic states, in the DFT code, 7 runs (127 to 319 atoms): 22 to 52 s each on one H100.", "RPBE stresses of the perfect crystal, for its lattice, in the DFT code (2 atoms): 7 s on 16 vCPUs (AMD EPYC).", "RPBE single point, with a search for lower electronic states, in the DFT code, 7 runs (127 to 319 atoms): 23 to 63 s each on one H100.", "PBEsol single point, with a search for lower electronic states, in the DFT code, 2 runs (128 to 320 atoms): 19 to 37 s each on one H200.", "RPBE single point, with a search for lower electronic states, in the DFT code, 2 runs (128 to 320 atoms): 20 to 40 s each on one H200.", "r²SCAN relaxations of forms, paths and saddles in the DFT code, 5 runs (127 atoms): 262 to 1,046 s each on 8 vCPUs (AMD EPYC 9755).", "r²SCAN single point, with a search for lower electronic states, in the DFT code (128 atoms): 326 s on 16 vCPUs (AMD EPYC)."]}